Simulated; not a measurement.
{"formula": "La3(TeO6)(BO3)", "space_group": "P6_3", "property": "relaxed structure and formation energy", "method": {"name": "r²SCAN", "program": "dft", "known_error": "On oxides and halides in our tests, it missed measured formation enthalpies by 0.07 eV per atom and volumes by 1% on average. Its competing phases and elements may have used any of our builds. Put on one zero, their energies agreed within 0.13 meV per atom in nine of ten, but about one magnetic run in fifty ended in another state."}, "notes": ["A learned potential took the relaxation's first steps, and DFT finished it. No distortion of lower symmetry was looked for, except any that an order of spins or orbitals brings, so the crystal may be unstable against one.", "The values with spin–orbit coupling rest on a further run, with no atom moved. All the others leave it out.", "The hull is built from a list of measured and predicted phases of these elements, in the same method. Most of those were relaxed by a learned potential and then loosely by DFT, which in a few left the potential's cell as it was.", "A label such as O1 counts that element's sites, in the structure's order.", "Our list of phases has no other structure of this formula, so none was compared.", "The gap in r²SCAN is typically 20 to 30% too narrow, by our tests."], "values": {"formation_energy_eV_per_atom": -2.966, "energy_above_hull_meV_per_atom": 0, "cohesive_energy_eV_per_atom": 6.24, "band_gap_eV": 4.32, "gap_is_direct": false, "least_direct_gap_eV": 4.38, "density_g_per_cm3": 5.91, "volume_Å3_per_atom": 14.02, "magnetic_order": "none", "formation_energy_with_spin_orbit_eV_per_atom": -2.962, "band_gap_with_spin_orbit_eV": 4.32, "least_direct_gap_with_spin_orbit_eV": 4.37, "dimensions_of_bonding": 3, "is_polar": true, "nearest_neighbours_Å": {"B–O": 1.37, "Te–O": 1.91, "La–O": 2.38}, "neighbours": {"La": "8 O at 2.38 to 2.87 Å", "B": "3 O at 1.37 Å", "Te": "6 O (3 at 1.91 and 3 at 1.96 Å) [TeO₆ octahedron, angles 84 to 101°]", "O1": "1 B at 1.37 Å and 3 La (1 at 2.46, 1 at 2.62 and 1 at 2.68 Å)", "O2": "1 Te at 1.96 Å and 3 La (1 at 2.48, 1 at 2.52 and 1 at 2.87 Å)", "O3": "1 Te at 1.91 Å and 2 La at 2.38 and 2.48 Å"}, "shortest_distances_of_other_pairs_Å": {"La–B": 3.03}, "lowest_mixture_of_other_formulas": [{"formula": "La2TeO6", "space_group": "P2_12_12_1", "share_of_atoms": 0.643, "formation_energy_eV_per_atom": -2.741, "structure_is_from": "the Materials Project"}, {"formula": "LaBO3", "space_group": "Pnma", "share_of_atoms": 0.357, "formation_energy_eV_per_atom": -3.343, "structure_is_from": "the Materials Project"}], "energy_above_that_mixture_meV_per_atom": -10}, "structure": {"cell": {"a": 8.929, "c": 5.685}, "sites": [["La", "6c", 0.0729, 0.3523, 0], ["B", "2a", 0, 0, 0.334], ["Te", "2b", "1/3", "2/3", 0.4588], ["O", "6c", 0.0393, 0.1697, 0.3414], ["O", "6c", 0.1365, 0.605, 0.25], ["O", "6c", 0.2236, 0.7579, 0.6541]], "relaxed_in": "r²SCAN", "before_relaxation": {"source": "a guess, made by putting other elements into another crystal's structure, and relaxing or resizing it with learned potentials", "space_group": "P6_3", "cell": {"a": 8.914, "c": 5.68}, "sites": [["La", "6c", 0.0744, 0.3526, 0], ["B", "2a", 0, 0, 0.3344], ["Te", "2b", "1/3", "2/3", 0.4579], ["O", "6c", 0.0397, 0.17, 0.3426], ["O", "6c", 0.1359, 0.6067, 0.2468], ["O", "6c", 0.2224, 0.7576, 0.6554]]}}, "notes_on_the_results": {"notes": ["Through its 8 O, La shares edges with 4 La, 1 B and 2 Te, and corners with 6 La, 1 B and 1 Te. Through its 3 O, B shares edges with 3 La, and corners with 3 La. Through its 6 O, Te shares edges with 6 La, and corners with 3 La.", "The formation energy is relative to double hcp La, α-rhombohedral B, trigonal Te and O₂ molecules.", "The relaxed crystal is itself among the listed phases, one built by analogy with a form of La₃WBO₉.", "No moments survive from a start with parallel spins.", "The band gap is indirect, from a point near k = (0, 0, 0.25) to Γ. At their nearest, the two edges' k-points lie 0.28 Å⁻¹ apart. The least direct gap lies at Γ. Here k is in the reciprocal axes of the conventional cell."]}, "run_times": {"relaxation_and_ground_state": ["The learned potential PET-MAD, first guess at the structure, which DFT may not use (28 atoms): 15 s on 4 vCPUs (AMD EPYC).", "r²SCAN single point, 2 runs (28 atoms, 36 k-points): 31 s and 56 s (spin-polarised) on 4 vCPUs (AMD EPYC).", "r²SCAN single point (28 atoms, 175 k-points): 16 s on 16 vCPUs (AMD EPYC).", "r²SCAN relaxation (28 atoms, 36 k-points, 6 steps): 13 s on 16 vCPUs (AMD EPYC).", "r²SCAN single point with band energies (28 atoms, 36 k-points, bands at 54 k-points): 25 s on 16 vCPUs (AMD EPYC).", "r²SCAN single point with band energies (28 atoms, 36 k-points, bands at 9 k-points): 32 s on 4 vCPUs (AMD EPYC).", "r²SCAN+SOC single point with band energies (28 atoms, 36 k-points, bands at 9 k-points): 49 s on 16 vCPUs (AMD EPYC).", "Together these used 36 vCPU-minutes."]}}